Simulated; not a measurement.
{"formula": "MoTeS", "space_group": "P6_3mc", "property": "Bader charges", "method": {"name": "r²SCAN+rVV10, with Bader's analysis of the density", "program": "our DFT code", "known_error": "In our tests on over 100 crystals, our DFT code's and VASP's mean charges of an element differed by 0.01 e in the median, and by about 0.3 e at most, in perchlorates, where our DFT code's match a calculation with all the electrons."}, "notes": ["A Bader charge is not an oxidation state: in a salt it's usually smaller, and in an alloy it also counts how the atoms share the space.", "Our own script averages the atoms' charges, and gives any maximum of the density on a bond between two like atoms of a non-metal or metalloid to those atoms.", "The values leave out spin–orbit coupling.", "The remaining notes are on the crystal's structure and ground state.", "Without spin–orbit coupling, a narrow gap in r²SCAN+rVV10 of a compound of Sb, Te, Hg or Tl can be too wide as well as too narrow."], "values": {"mean_charges_e": {"Mo": 1.0, "Te": -0.23, "S": -0.76}, "mean_basin_volumes_Å3": {"Mo": 14.3, "Te": 27.3, "S": 22.4}}, "structure": {"cell": {"a": 3.352, "c": 13.166}, "sites": [["Mo", "2b", "1/3", "2/3", 0], ["Te", "2b", "1/3", "2/3", 0.3559], ["S", "2b", "1/3", "2/3", 0.6113]], "relaxed_in": "r²SCAN+rVV10", "starting_structure": "a calculated one from the Open Quantum Materials Database"}, "ground_state": {"method": "r²SCAN+rVV10", "program": "our DFT code", "energy_above_hull_meV_per_atom": 55, "magnetic_order": "none"}, "run_times": {"this_property": ["Our DFT code, r²SCAN+rVV10 single point with Bader charges (6 atoms, 363 k-points): 18 s on 4 vCPUs (AMD EPYC)."]}}